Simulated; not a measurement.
{"formula": "Y2ScN3", "space_group": "P-3m1", "property": "Seebeck coefficient against doping and temperature", "of": {"carriers": "electrons"}, "method": {"name": "Boltzmann equation at a constant relaxation time, on HSE06's bands with spin–orbit coupling, as our own script fitted them to its levels and r²SCAN's", "program": "The DFT code and BoltzTraP2 26.3.1", "known_error": "In our tests on 16 doped crystals with gaps under 1 eV in r²SCAN, it missed 66 measured coefficients by 20 μV/K in the median, and nine in ten by under 70. Our checks add no k-points between the lines that a note describes, so a value can occasionally be off by several times what they show, above all where many bands cross near an edge, as in a supercell."}, "notes": ["Each mass is that of one parabolic band with as many electrons and the same conductivity or Seebeck coefficient. Those are of the electrons alone, and count the undoped crystal's own among them.", "The values without an axis are for grains of all orientations side by side.", "While one sign of carrier conducts, the coefficient depends on how the relaxation time changes with energy, and not on its length. The second set of values has scattering in proportion to the density of states, which in doped crystals missed measurements by more, nearly always falling short, and sometimes had the wrong sign.", "The highest power factor is sought among the dopings of 10¹⁷ to 10²¹ per cm³ that give the coefficient the carriers' own sign, and leave the Fermi level within 0.5 eV of the gap.", "Doping only moves the Fermi level in the static crystal's bands, which is crude at 10²¹ per cm³. Phonon drag and polarons are left out, and whether the crystal can be so doped or so heated isn't calculated."], "caution": "Some of these results are doubtful; see the notes after them.", "structure": {"cell": {"a": 3.373, "c": 8.256}, "sites": [["Y", "2d", "1/3", "2/3", 0.3266], ["Sc", "1a", 0, 0, 0], ["N", "1b", 0, 0, 0.5], ["N", "2d", "1/3", "2/3", 0.8458]], "relaxed_in": "r²SCAN", "starting_structure": "a calculated one from the Open Quantum Materials Database"}, "values": {"net_doping_per_cm3": [1e+18, 1e+19, 1e+20, 1e+21], "seebeck_coefficient_microvolt_per_K": {"300 K": [-445, -252, -92, -22], "600 K": [-536, -340, -158, -44], "900 K": [-567, -393, -204, -66]}, "seebeck_coefficient_with_scattering_by_density_of_states_microvolt_per_K": {"300 K": [-399, -208, -61, -10], "600 K": [-487, -292, -116, -21], "900 K": [-526, -342, -157, -33]}, "seebeck_coefficient_by_axis_microvolt_per_K": {"a": {"300 K": [-445, -252, -92, -22], "600 K": [-536, -340, -158, -44], "900 K": [-567, -393, -204, -65]}, "c": {"300 K": [-445, -252, -91, -22], "600 K": [-536, -340, -157, -45], "900 K": [-568, -392, -204, -66]}}, "conductivity_over_relaxation_time_1e18_per_ohm_m_s": {"300 K": [0.11, 1.1, 11, 87], "600 K": [0.11, 1.1, 10, 86], "900 K": [0.11, 1.0, 10, 85]}, "conductivity_over_relaxation_time_by_axis_1e18_per_ohm_m_s": {"a": {"300 K": [0.11, 1.1, 11, 87], "600 K": [0.11, 1.1, 10, 86], "900 K": [0.11, 1.0, 10, 85]}, "c": {"300 K": [0.12, 1.1, 11, 88], "600 K": [0.11, 1.1, 11, 88], "900 K": [0.11, 1.0, 10, 87]}}, "undoped_seebeck_coefficient_microvolt_per_K": {"600 K": -334, "900 K": -227}, "undoped_seebeck_coefficient_with_scattering_by_density_of_states_microvolt_per_K": {"600 K": -491, "900 K": -384}, "undoped_seebeck_coefficient_by_axis_microvolt_per_K": {"a": {"600 K": -327, "900 K": -219}, "c": {"600 K": -349, "900 K": -243}}, "undoped_conductivity_over_relaxation_time_1e18_per_ohm_m_s": {"600 K": 0.00056, "900 K": 0.026}, "undoped_conductivity_over_relaxation_time_by_axis_1e18_per_ohm_m_s": {"a": {"600 K": 0.00056, "900 K": 0.026}, "c": {"600 K": 0.00057, "900 K": 0.027}}, "undoped_carriers_of_each_sign_per_cm3": {"600 K": 3500000000000000.0, "900 K": 1.7e+17}, "fermi_level_above_the_conduction_band_bottom_eV": {"300 K": [-0.07, 0.0, 0.11, 0.46], "600 K": [-0.19, -0.07, 0.08, 0.46], "900 K": [-0.34, -0.16, 0.05, 0.45]}, "conductivity_mass_in_electron_masses": {"300 K": [0.25, 0.25, 0.26, 0.32], "600 K": [0.26, 0.26, 0.27, 0.33], "900 K": [0.27, 0.27, 0.28, 0.33]}, "seebeck_mass_in_electron_masses": {"300 K": [0.69, 0.69, 0.7, 0.74], "600 K": [0.7, 0.7, 0.71, 0.74], "900 K": [0.71, 0.71, 0.71, 0.75]}, "highest_power_factor_over_relaxation_time_1e10_W_per_m_K2_s": {"300 K": 9.6, "600 K": 26, "900 K": 47}, "doping_at_that_power_factor_per_cm3": {"300 K": 5e+19, "600 K": 1e+20, "900 K": 3e+20}, "seebeck_coefficient_at_that_power_factor_microvolt_per_K": {"300 K": -137, "600 K": -134, "900 K": -138}, "gap_of_these_bands_eV": 0.98}, "ground_state": {"method": "r²SCAN", "program": "dft", "energy_above_hull_meV_per_atom": 51, "magnetic_order": "none"}, "notes_on_the_results": {"notes": ["The bands are r²SCAN's, corrected by a fit to HSE06's own levels at 62 k-points. Near the edges the fit misses a point that is left out of it by about 2 meV, on average.", "The bands have a gap of 0.98 eV, against a gap of 0.45 eV in r²SCAN with spin–orbit coupling.", "Within 0.3 eV of their bottom, the conduction bands have minima at M (3 valleys). Valleys with a barrier of under 15 meV between them count as one. Where two bands cross, the interpolation can make the crossing look like a valley.", "The sums count the calculated bands' states within 1.2 eV of the band edges, with BoltzTraP2's limit on the Fermi function's argument (fd._FD_XMAX) set to 60. For the second set, our script finds the mean squared velocity at each energy in bins of 0.005 meV, on up to eight randomly shifted k-meshes.", "BoltzTraP2 interpolated the bands from 709 k-points that symmetry leaves distinct, and misses further points near the edges by about 2 meV. The crystal's lattice planes lie up to 8.3 Å apart, so each k-point near a band edge was put on a line of 20 across the zone, at right angles to those planes. As a check, the sums were repeated with lines of half as many, and with a Fourier series that is smoother from one line to the next, each time with other random shifts. That changes the given tables of Seebeck coefficients and conductivities by 2% or less, with a coefficient's size taken as at least 86 μV/K and at most 500.", "The undoped crystal's own electrons and holes change the coefficient by 10 μV/K or more up to 10¹⁸ per cm³ at 900 K, and the second set's often at heavier doping and lower temperature too. Those values hang on the gap, and on giving electrons and holes the same relaxation time.", "The undoped values hang on the gap, and the coefficient above all on the assumption that electrons and holes have the same relaxation time. At 600 K they hold only for a perfect crystal, since a real one's defects can outnumber so few carriers. At 300 K so few carriers cross the gap that they aren't given.", "The remaining notes are on the crystal's structure and ground state.", "In r²SCAN, a gap as narrow as this crystal's is often half the real one, or less."]}, "run_times": {"this_property": ["r²SCAN+SOC single point with band energies, 3 runs (6 atoms, 243 k-points): from 7 s (bands at 87 k-points) to 13 s (bands at 68 k-points) on 16 vCPUs (AMD EPYC), summing to 32 s.", "r²SCAN+SOC single point with band energies, 2 runs (6 atoms, 243 k-points): 12 s (bands at 7 k-points) and 13 s (bands at 14 k-points) on 4 vCPUs (AMD EPYC).", "Gaussian-process model of a hybrid's correction to the bands, 3 runs: 2 s each on 4 vCPUs (AMD EPYC), summing to 6 s.", "HSE06+SOC single point with band energies, 2 runs (6 atoms, 72 k-points, light settings): 46 s (bands at 20 k-points) and 49 s (bands at 28 k-points) on 16 vCPUs (AMD EPYC).", "r²SCAN+SOC single point with band energies, 2 runs (6 atoms, 243 k-points): 11 s (bands at 245 k-points) and 12 s (bands at 244 k-points) on 16 vCPUs (Intel Xeon).", "BoltzTraP2, band interpolation and Boltzmann transport, 3 runs (6 atoms, 5 bands): from 17 s to 24 s (both of those: 709 irreducible k-points) on 4 vCPUs (AMD EPYC), summing to 63 s.", "BoltzTraP2, band interpolation and search for valleys (6 atoms, 5 bands, 226 irreducible k-points): 4 s on 4 vCPUs (AMD EPYC).", "Together these used 47 vCPU-minutes."]}}